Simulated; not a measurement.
{"formula": "NaAgCdF4", "space_group": "Imma", "property": "Bader charges", "method": {"name": "r²SCAN, with Bader's analysis of the density", "program": "our DFT code", "known_error": "In our tests on over 100 crystals, our DFT code's and VASP's mean charges of an element differed by 0.01 e in the median, and by about 0.3 e at most, in perchlorates, where our DFT code's match a calculation with all the electrons."}, "notes": ["A Bader charge is not an oxidation state: in a salt it's usually smaller, and in an alloy it also counts how the atoms share the space.", "Our own script averages the atoms' charges, and gives any maximum of the density on a bond between two like atoms of a non-metal or metalloid to those atoms.", "The remaining notes are on the crystal's structure and ground state.", "r²SCAN puts Cu's and Ag's filled d levels too high, so such a compound's gap is typically 1 to 2 eV too narrow, and can close."], "structure": {"cell": {"a": 6.537, "b": 7.004, "c": 9.614}, "sites": [["Na", "4c", 0.25, 0.25, 0.25], ["Ag", "4e", 0, 0.25, 0.6527], ["Cd", "4a", 0, 0, 0], ["F", "8h", 0, 0.0311, 0.2266], ["F", "8i", 0.2199, 0.25, 0.0066]], "relaxed_in": "r²SCAN", "starting_structure": "a calculated one from the Alexandria database"}, "values": {"mean_charges_e": {"Na": 0.9, "Ag": 0.75, "Cd": 1.48, "F": -0.78}, "mean_basin_volumes_Å3": {"Na": 7.9, "Ag": 24.0, "Cd": 14.7, "F": 15.8}}, "ground_state": {"method": "r²SCAN", "program": "our DFT code", "energy_above_hull_meV_per_atom": 53, "magnetic_order": "none"}, "run_times": {"this_property": ["Our DFT code, r²SCAN single point with Bader charges (14 atoms, 192 k-points): 27 s on 4 vCPUs (Intel Xeon)."]}}